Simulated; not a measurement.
{"formula": "Cd(SH)Br", "space_group": "P6_3mc", "property": "relaxed structure and formation energy", "method": {"name": "r²SCAN+rVV10", "program": "dft", "known_error": "On layered crystals in our tests, it missed measured formation enthalpies by 0.08 eV per atom and volumes by 1.9% on average. Its competing phases and elements may have used any of our builds. Put on one zero, their energies agreed within 0.13 meV per atom in nine of ten, but about one magnetic run in fifty ended in another state."}, "notes": ["A learned potential took the relaxation's first steps, and DFT finished it. No distortion of lower symmetry was looked for, except any that an order of spins or orbitals brings, so the crystal may be unstable against one.", "The hull is built from a list of measured and predicted phases of these elements, in the same method. Most of those were relaxed by a learned potential and then loosely by DFT, which in a few left the potential's cell as it was.", "The formation energy leaves out zero-point energy, which matters with so much hydrogen.", "Our list of phases has no other structure of this formula, so none was compared.", "The gap in r²SCAN+rVV10 is typically 20 to 30% too narrow, by our tests."], "values": {"formation_energy_eV_per_atom": -0.642, "energy_above_hull_meV_per_atom": 13, "cohesive_energy_eV_per_atom": 2.7, "band_gap_eV": 3.01, "gap_is_direct": false, "least_direct_gap_eV": 3.04, "density_g_per_cm3": 4.34, "volume_Å3_per_atom": 21.58, "magnetic_order": "none", "dimensions_of_bonding": 2, "is_polar": true, "nearest_neighbours_Å": {"H–S": 1.35, "Cd–S": 2.6, "Cd–Br": 2.91}, "neighbours": {"Cd": "3 S at 2.60 Å and 3 Br at 2.91 Å [CdS₃Br₃ octahedron, angles 83 to 103°]", "H": "1 S at 1.35 Å, facing 3 Br at 2.98 Å (S–H···Br 128°)", "S": "1 H at 1.35 Å and 3 Cd at 2.60 Å", "Br": "3 Cd at 2.91 Å"}, "lowest_mixture_of_other_formulas": [{"formula": "CdBr2", "space_group": "P6_3mc", "share_of_atoms": 0.375, "formation_energy_eV_per_atom": -1.048, "structure_is_from": "the Materials Project"}, {"formula": "H2S", "space_group": "Pbcm", "share_of_atoms": 0.375, "formation_energy_eV_per_atom": -0.175, "structure_is_from": "the Materials Project"}, {"formula": "CdS", "space_group": "P6_3mc", "share_of_atoms": 0.25, "formation_energy_eV_per_atom": -0.786, "structure_is_from": "the Materials Project"}], "energy_above_that_mixture_meV_per_atom": 13}, "structure": {"cell": {"a": 4.088, "c": 11.931}, "sites": [["Cd", "2b", "1/3", "2/3", 0], ["H", "2a", 0, 0, 0.2049], ["S", "2a", 0, 0, 0.092], ["Br", "2b", "1/3", "2/3", 0.3576]], "relaxed_in": "r²SCAN+rVV10", "before_relaxation": {"source": "a calculated one, made by putting other elements into a structure from the Materials Project or the Crystallography Open Database and relaxing it with the learned potential PET-OMat", "space_group": "P6_3mc", "cell": {"a": 4.161, "c": 12.725}, "sites": [["Cd", "2b", "1/3", "2/3", 0], ["H", "2a", 0, 0, 0.1935], ["S", "2a", 0, 0, 0.087], ["Br", "2b", "1/3", "2/3", 0.3673]]}}, "notes_on_the_results": {"notes": ["Through its 3 S and 3 Br, Cd shares edges with 6 Cd.", "The strongest bonds, judged by their lengths, form layers, and the shortest contact between those is H–Br at 2.98 Å. Between atoms other than H it is S–Br at 3.95 Å.", "The formation energy is relative to hcp Cd, H₂ molecules, orthorhombic S₈ and solid Br₂.", "No moments survive from a start with parallel spins.", "The band gap is indirect, from a point near k = (0.22, 0, 0) to Γ. The least direct gap lies at Γ. Here k is in the reciprocal axes of the conventional cell."]}, "run_times": {"relaxation_and_ground_state": ["r²SCAN+rVV10 single point (8 atoms, 72 k-points, spin-polarised): 10 s on 4 vCPUs (Intel Xeon 6975P-C).", "r²SCAN+rVV10 relaxation, 2 runs (8 atoms): 11 s (324 k-points, 3 steps) and 17 s (72 k-points, 7 steps) on 4 vCPUs (AMD EPYC).", "r²SCAN+rVV10 single point with band energies (8 atoms, 72 k-points, bands at 49 k-points): 3 s on 16 vCPUs (AMD EPYC).", "r²SCAN+rVV10 single point with band energies (8 atoms, 72 k-points, bands at 13 k-points): 9 s on 4 vCPUs (Intel Xeon Platinum 8488C).", "Together these used 3.9 vCPU-minutes."]}}